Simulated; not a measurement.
{"formula": "Rb2PuO5", "space_group": "P4/mmm", "property": "plasma frequency and Fermi velocity", "method": {"name": "r²SCAN", "program": "The DFT code and BoltzTraP2 26.3.1", "known_error": "In our tests on 28 metals, its plasma frequencies missed the measured ones by 13% in the median and were mostly too high, most of all in the magnets Fe and FeSn, at 1.7 and 2.6 times the measured."}, "notes": ["BoltzTraP2 interpolated the bands from 315 irreducible k-points. The sums over the Fermi surface are at 300 K, without spin–orbit coupling. The plasma frequency is Drude's, unscreened. All electrons are taken to have one mean free path λ, which isn't calculated. Correlations that make electrons heavier are left out.", "In reality an actinide's 5f bands are much changed by spin–orbit coupling and by correlation, which are left out, so these figures are only a rough guide wherever those bands reach the Fermi level.", "These are the figures of the magnetic order that is given, and can change much with that order.", "The remaining notes are on the crystal's structure and ground state.", "A partly filled 5f shell has several states in r²SCAN, and a calculation can end in one that is up to 0.1 eV per atom above the lowest, with another gap and another ranking of the magnetic orders.", "r²SCAN can give a metal moments that are too large, or that the real one lacks, and can choose the wrong order."], "caution": "The crystal's structure or ground state is in some doubt; see the notes after the results.", "structure": {"cell": {"a": 6.246, "c": 4.308}, "sites": [["Rb", "2e", 0, 0.5, 0.5], ["Pu", "1a", 0, 0, 0], ["O", "1b", 0, 0, 0.5], ["O", "4j", 0.2109, 0.2109, 0]], "relaxed_in": "r²SCAN", "starting_structure": "a calculated one from the Alexandria database"}, "values": {"plasma_frequency_eV": 1.06, "rms_fermi_velocity_1e5_m_per_s": 1.46, "resistivity_times_mean_free_path_1e-16_ohm_m2": 67.2, "lowest_plasma_frequency_eV": 0.53, "highest_plasma_frequency_eV": 1.67, "resistivity_times_mean_free_path_along_best_axis_1e-16_ohm_m2": 28.7, "resistivity_times_mean_free_path_along_worst_axis_1e-16_ohm_m2": 204, "spin_polarisation_of_current_percent": -100}, "ground_state": {"method": "r²SCAN", "program": "dft", "energy_above_hull_meV_per_atom": 84, "magnetic_order": "ferromagnetic", "kind_of_order_is_decided_in_this_method": false}, "notes_on_the_results": {"notes": ["The plasma frequency is 0.53 eV in the ab plane and 1.67 along c, with a root mean square of 1.06.", "The resistivity times λ is 204 × 10⁻¹⁶ Ω m² in the ab plane and 28.7 along c, with a harmonic mean of 67.2.", "The mean plasma frequency is 0.00 eV for the majority spin and 1.06 eV for the minority spin, which add in squares. In these sums the two spins have 0.00 and 0.42 states per eV and atom. With one relaxation time, the current's spin polarisation is 100%, in favour of the minority spin.", "The remaining notes are on the crystal's structure and ground state.", "The ground state's moments on plutonium are the spins alone, without the orbital moments that spin–orbit coupling brings. The real moments on plutonium, and their order, may be quite different, or they may vanish.", "The magnetic order is undecided, since the lowest states are too close to rank with confidence.", "r²SCAN puts the filled 5f levels of plutonium too high and the empty ones too low, which can close a gap, and then makes its magnetic order unreliable. Such salts are usually insulators, so the real crystal may well have a gap."]}, "run_times": {"this_property": ["r²SCAN single point with band energies, 5 runs (8 atoms, 504 k-points, spin-polarised): from 9 s (bands at 58 k-points) to 29 s (bands at 135 k-points) on 16 vCPUs, summing to 92 s.", "BoltzTraP2, band interpolation and Boltzmann transport, 3 runs (8 atoms, 4 bands): from 3 s (58 irreducible k-points) to 4 s (315 irreducible k-points) on 4 vCPUs (Intel Xeon), summing to 10 s.", "Together these used 25 vCPU-minutes."]}}